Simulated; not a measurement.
{"formula": "PdAuZnIn", "space_group": "F-43m", "property": "plasma frequency and Fermi velocity", "method": {"name": "r²SCAN", "program": "The DFT code and BoltzTraP2 26.3.1", "known_error": "In our tests on 28 metals, its plasma frequencies missed the measured ones by 13% in the median and were mostly too high, most of all in the magnets Fe and FeSn, at 1.7 and 2.6 times the measured."}, "notes": ["BoltzTraP2 interpolated the bands from 120 irreducible k-points. The sums over the Fermi surface are at 300 K, without spin–orbit coupling. The plasma frequency is Drude's, unscreened. All electrons are taken to have one mean free path λ, which isn't calculated. Correlations that make electrons heavier are left out."], "values": {"plasma_frequency_eV": 8.48, "rms_fermi_velocity_1e5_m_per_s": 13.0, "resistivity_times_mean_free_path_1e-16_ohm_m2": 8.91}, "structure": {"cell": {"a": 6.435}, "sites": [["Pd", "4a", 0, 0, 0], ["Au", "4b", 0.5, 0.5, 0.5], ["Zn", "4c", 0.25, 0.25, 0.25], ["In", "4d", 0.75, 0.75, 0.75]], "relaxed_in": "r²SCAN", "starting_structure": "a calculated one from the Alexandria database"}, "ground_state": {"method": "r²SCAN", "program": "dft", "energy_above_hull_meV_per_atom": 85, "magnetic_order": "none"}, "notes_on_the_results": {"notes": ["On their own k-mesh, these sums have 0.27 states per eV and atom at the Fermi level."]}, "run_times": {"this_property": ["r²SCAN single point with band energies, 3 runs (4 atoms, 9×9×9 k-mesh): from 9 s (bands at 47 k-points) to 12 s (bands at 120 k-points) on 4 vCPUs (AMD EPYC), summing to 32 s.", "BoltzTraP2, band interpolation and Boltzmann transport, 2 runs (4 atoms, 3 bands): 7 s (120 irreducible k-points) and 8 s (47 irreducible k-points) on 4 vCPUs (Intel Xeon).", "Together these used 3.1 vCPU-minutes."]}}